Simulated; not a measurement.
{"formula": "I2Cl", "space_group": "C2", "property": "Bader charges", "method": {"name": "r²SCAN+rVV10, with Bader's analysis of the density", "program": "our DFT code", "known_error": "In our tests on over 100 crystals, our DFT code's and VASP's mean charges of an element differed by 0.01 e in the median, and by about 0.3 e at most, in perchlorates, where our DFT code's match a calculation with all the electrons."}, "notes": ["Sites are numbered by element in the order of the structure's list, and are given only where an element's atoms differ by 0.05 e or more.", "A Bader charge is not an oxidation state: in a salt it's usually smaller, and in an alloy it also counts how the atoms share the space.", "Our own script averages the atoms' charges, and gives any maximum of the density on a bond between two like atoms of a non-metal or metalloid to those atoms.", "The values leave out spin–orbit coupling.", "The remaining notes are on the crystal's structure and ground state.", "The gap of a halide in r²SCAN+rVV10 is typically 25 to 35% too narrow, by our tests.", "With spin–orbit coupling a gap in r²SCAN+rVV10 is usually too narrow, so it needn't be nearer the real one than the gap without."], "caution": "The crystal's structure or ground state is in some doubt; see the notes after the results.", "values": {"mean_charges_e": {"I": 0.2, "Cl": -0.4}, "charges_of_unlike_sites_e": {"I1": 0.03, "I2": 0.39, "I3": 0.19}, "mean_basin_volumes_Å3": {"I": 40.9, "Cl": 29.4}}, "structure": {"cell": {"a": 6.967, "b": 5.37, "c": 12.257, "beta": 102.66}, "sites": [["I", "2a", 0, 0, 0], ["I", "2b", 0, 0.3143, 0.5], ["I", "4c", 0.0743, 0.6469, 0.1782], ["Cl", "4c", 0.1605, 0.2906, 0.3312]], "relaxed_in": "r²SCAN+rVV10", "starting_structure": "a calculated one from the Open Quantum Materials Database"}, "ground_state": {"method": "r²SCAN+rVV10", "program": "our DFT code", "energy_above_hull_meV_per_atom": 22, "magnetic_order": "none"}, "notes_on_the_results": {"notes": ["The remaining notes are on the crystal's structure and ground state.", "The crystal's relaxation moved far from the starting structure."]}, "run_times": {"this_property": ["Our DFT code, r²SCAN+rVV10 single point with Bader charges (6 atoms, 192 k-points): 23 s on 4 vCPUs (Intel Xeon)."]}}